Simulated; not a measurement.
{"property": "binding of a point defect to a dislocation", "host": "Ge", "host_structure": "diamond-cubic", "dislocation": "90° Shockley partial", "burgers_vector": "1/6⟨112⟩, 2.32 Å long", "line": "⟨110⟩", "glide_plane": "{111}", "form": "glide set, with the double-period reconstruction", "defect": "Cr in place of Ge", "series": ["Substitutes for Ge, and its vacancy, at the 90° Shockley partial (double period) in Ge, by defect", "Cr in place of Ge at the dislocations of Ge, by dislocation", "Substitutional Cr at the 90° Shockley partial (double period) in diamond-cubic elements, by host"], "definition": "The defect's energy in the perfect crystal less that at its best place found at the core, each over the same cell without it, so that a positive value means attraction. The defect is defined by the atoms added and removed, and may take any shape. The main value has the Fermi level at the middle of each method's own gap, and on each side the charge that HSE06 makes stable there, among those found. The cores' own bands keep their filling.", "cell": "A periodic cell of 576 atoms, 16.1 Å long along the line, has two straight dislocations of opposite sign, joined by a ribbon of intrinsic stacking fault. Each lies 20 Å from the nearest other, and the cell was strained to cancel its mean stress, except along the line. One dislocation takes the defect.", "method": "Plane-wave PAW DFT in our DFT code, at 0 K, with no vibrations or spin–orbit coupling. Every run has a cutoff of 330 eV (the middle of its fade, and below the program's default for many elements), with our DFT code's larger frozen core for Ge, and Gaussian smearing of 0.01 eV. r²SCAN relaxed the structures, at its own lattice. The values in HSE06 and a dielectric-dependent r²SCAN hybrid (5.6% exact exchange, which is 1/ε∞ in r²SCAN) are single points on those. Each supercell's energy follows our DFT code's search for lower electronic states, magnetic ones included. The reference is a perfect supercell of 576 atoms with the same length along the line. Forces are under 0.02 eV/Å, at the k-point (¼, ¼, ¼). Charged cells have Kumagai and Oba's correction, with r²SCAN's static permittivity (a mean of 17.7), and the two cells are aligned by the potential at the atoms farthest from the cores. A charge counts only where our own test finds its carriers bound to the defect, and not spread through the cell or along a core. A carrier that only a hybrid's own relaxation would trap is missed.", "search": "At the core the learned potential PET-OMat made 79 relaxations, from unlike sites and from random leaps. At each charge of the main search another learned potential relaxed 59 starts. DFT relaxed 20 structures: the lowest of those and some sites picked for their strain or bonding, and at other charges its own lowest and some with a bond opened, and some for their likeness to the crystal's best. The perfect crystal was searched likewise, with 8 in DFT.", "known_errors": "This kind of calculation missed its small check against measurements. In Si, r²SCAN binds neutral O 44% and neutral B 90% more strongly than measured, and neutral Au 53% more weakly, though measurements average over sites. A weaker check of sites, mostly against images of nitride alloys, passed with 9 of 10: in eight cases in GaN, AlN and diamond (four from one experiment) r²SCAN puts the solute on the observed side of the core, as its size alone would, and in GaN it picks the dislocation that gathers more Al, but not the one that gathers more Mg. Binding energies in other hosts, and the charge levels, are unchecked. In 15 repeats, a cell with 1.8 times the atoms changed r²SCAN's binding by 0.025 eV (3%) on average, and by up to 0.08 eV (20%) for a charged dopant in GaAs. In 5, a longer line changed it by 0.016 eV (1%) on average. In 29 random cases, two searches from different seeds, one twice as wide and neither with exchanges of atoms, gave main values within 0.05 eV in 25. For a vacancy and an interstitial in SiC they differed by 0.6 and 0.7 eV (19 and 66%). In 6 cases the energy at some charge differed by over 0.1 eV, so the other charges and the levels are less sure. On 67 bindings in 14 semiconductors, r²SCAN in VASP differed by 0.024 eV (2%) on average, and at most by 0.18 eV (43%), for Cu in InP. That leaves out five in which VASP ended in another spin state, and those in which it gave no value. In 58 tests of r²SCAN, PBEsol and RPBE on small cells, these settings gave forces within 0.5% of those at 600 eV with the default cores.", "doubts": ["Some of these results are doubtful; see the notes after them."], "charge": {"at_the_core": -1, "in_the_perfect_crystal": -1}, "binding_energy_eV": {"r²SCAN": 1.12, "HSE06": 1.21, "dielectric-dependent r²SCAN hybrid": 1.11}, "agreement": "All find attraction. They span 0.10 eV, or 9% of their mean size.", "second_code": {"about": "r²SCAN single points on the same structures and k-points, in VASP at 520 eV with its own PAW files and from the same starting moments, whose total was held during a warm-up in PBEsol, with the charge −1 on both sides.", "binding_eV": {"VASP": 1.12, "our DFT code": 1.12}}, "by_charge": {"+2": {"r²SCAN at the core": "not calculated", "r²SCAN in the perfect crystal": "leaves holes in a band"}, "0": {"r²SCAN at the core": "4 Ge at 2.48–2.52 Å, 2.0 μB, and metastable, as freeing carriers to a band gains 0.62 eV", "r²SCAN in the perfect crystal": "4 Ge at 2.45 Å, 2.0 μB"}, "−1": {"r²SCAN at the core": "5 Ge at 2.37–2.77 Å, 3.0 μB", "r²SCAN in the perfect crystal": "4 Ge at 2.43–2.46 Å, 3.0 μB", "binding_eV": {"r²SCAN": 1.12, "HSE06": 1.21}}, "−2": {"r²SCAN at the core": "5 Ge at 2.37–2.69 Å, 2.0 μB, but not stable while the clean core is neutral, so the core itself may hold these carriers", "r²SCAN in the perfect crystal": "4 Ge at 2.43–2.44 Å, 4.0 μB, and metastable, as freeing carriers to a band gains 0.29 eV"}}, "charge_levels": {"about": "Transitions between the charges that count, in eV above the perfect crystal's valence edge, so with no shallow, hydrogen-like ones. HSE06 has only the charges that r²SCAN makes stable, or nearly so, in or near its gap, at the core or in the crystal. The core's are given only within the window in which the clean core stays neutral, as judged by the clean array's bands and by opening a bond to trap two carriers.", "r²SCAN": {"crystal's_gap": 0.34, "in_the_perfect_crystal": {"0/−1": 0.32}, "window": [0.02, 0.24], "at_the_core": "none found", "binding_eV_with_the_Fermi_level_at_the_window's_ends": [0.81, 1.03]}, "HSE06": {"crystal's_gap": 0.77, "in_the_perfect_crystal": {"0/−1": 0.36, "−1/−2": 0.74}, "window": [0.04, 0.61], "at_the_core": "none found", "binding_eV_with_the_Fermi_level_at_the_window's_ends": [0.89, 1.21]}}, "by_place": {"about": "r²SCAN's binding at each unlike place that it relaxed, with the charge 0 there and in the perfect crystal. It leaves out 9 where the defect didn't hold that charge or the other dislocation changed, which may be lower.", "columns": ["x from the core's middle (Å)", "y", "the clean site's volume (% over the crystal's)", "nearest atoms", "binding (eV)"], "rows": [[-1.2, 3.5, 5.8, "4 Ge at 2.48–2.52 Å", 0.17], [-9.2, 9.4, 0.2, "4 Ge at 2.45–2.46 Å", 0.01, "between the dislocations"], [-2.2, -3.8, -5.8, "4 Ge at 2.40–2.43 Å", -0.12]]}, "structures_in_r²SCAN": {"about": "Of the main states. Atoms are given in Å from the guest, with z along the line, and at the core y normal to {111}. The crystal's nearest neighbours are 2.46 Å apart. A Löwdin charge depends on its basis, and suits only a comparison of the two places.", "clean_core": {"period_ang": 8.03, "in_8.03_ang_of_line": {"rings_of_3_4_5_or_7_atoms": {"5": 4, "7": 8}, "atoms_without_their_four_usual_neighbours": {}}, "shortest_and_longest_bonds_ang": {"Ge–Ge": [2.4, 2.58]}, "least_and_greatest_bond_angle_deg": [94, 134]}, "at_the_core": {"ang_from_the_core's_middle": 0.2, "side": "level with its middle", "clean_site's_Voronoi_volume_percent_over_the_crystal's": 2.6, "clean_site's_neighbours": {"Ge": 4}, "electron's_potential_energy_at_the_clean_site_over_the_far_atoms'_eV": 0.01, "nearest_atoms": "5 Ge at 2.37–2.77 Å", "ang_off_its_site": 0.81, "host_atoms_that_moved_over_0.3_bonds": 0, "Lowdin_charge_e": 0.79, "moment_added_to_the_cell_muB": 3.0, "guest's_Hirshfeld_moment_muB": 3.2, "charge_correction_eV": 0.04, "atoms": ["Cr 0.00 0.00 0.00", "Ge -0.13 -0.61 -2.28", "Ge 0.68 -0.36 2.33", "Ge -0.09 2.54 -0.42", "Ge 2.57 -0.49 -0.57", "Ge -2.67 -0.47 -0.55", "Ge -0.01 -2.75 1.49", "Ge -0.03 -3.04 -2.53", "Ge 1.04 -3.82 -0.47", "Ge -1.32 3.59 1.49", "Ge -0.85 0.37 4.02", "Ge 3.98 0.36 1.29", "Ge 2.23 3.57 -0.52", "Ge -4.03 0.40 1.38", "Ge 3.25 -2.88 -0.55", "Ge -3.34 -2.85 -0.51"]}, "in_the_perfect_crystal": {"nearest_atoms": "4 Ge at 2.43–2.46 Å", "ang_off_its_site": 0.15, "host_atoms_that_moved_over_0.3_bonds": 0, "Lowdin_charge_e": 0.81, "moment_added_to_the_cell_muB": 3.0, "guest's_Hirshfeld_moment_muB": 3.24, "charge_correction_eV": 0.04, "atoms": ["Cr 0.00 0.00 0.00", "Ge 1.35 -0.69 1.91", "Ge -2.32 -0.70 -0.22", "Ge 1.18 -0.70 -2.04", "Ge 0.08 2.45 -0.11", "Ge -3.42 0.07 1.84", "Ge 1.25 -3.15 1.91", "Ge 0.11 0.07 3.89", "Ge -2.28 -3.16 -0.13", "Ge -1.08 3.35 1.87", "Ge 1.22 -3.16 -2.11", "Ge -1.09 3.34 -2.09", "Ge 3.51 0.07 -2.10", "Ge 0.07 0.07 -4.09", "Ge 2.36 3.35 -0.10", "Ge -3.51 0.08 -2.17", "Ge 3.63 0.08 1.97"]}}, "notes_on_the_results": {"doubts": ["Our DFT code warned of gap_may_close in HSE06 and the dielectric-dependent r²SCAN hybrid."]}, "run_times": ["r²SCAN relaxation of the host alone in the dipole's cell, with a search for lower electronic states, in our DFT code (576 atoms): 376 s on 32 vCPUs (AMD EPYC).", "a search of a defect's sites and shapes, with the learned potential PET-OMat, 2 runs (576 atoms): 131 to 345 s each on 16 vCPUs (AMD EPYC, Intel Xeon).", "r²SCAN relaxation of the defect in the dipole's cell, with a search for lower electronic states, in our DFT code, 20 runs (576 atoms): 49 to 81 s each on one H100.", "relaxations with a learned potential, and not DFT, 8 runs (576 atoms): 5 to 14 s each on one shared H100.", "r²SCAN relaxation of the host after the guest has left, in the dipole's cell, with a search for lower electronic states, in our DFT code, 2 runs (576 atoms): 31 to 44 s each on one H100.", "HSE06 single point of the defect in the dipole's cell, with a search for lower electronic states, in our DFT code, 3 runs (576 atoms): 94 to 247 s each on one H100.", "HSE06 single point of the host alone in the dipole's cell, with a search for lower electronic states, in our DFT code (576 atoms): 48 s on one H200.", "r²SCAN relaxation of carriers that the clean core traps, in the dipole's cell, with a search for lower electronic states, in our DFT code, 2 runs (576 atoms): 417 to 443 s each on 32 vCPUs (AMD EPYC).", "dielectric-dependent r²SCAN hybrid single point of the defect in the dipole's cell, with a search for lower electronic states, in our DFT code (576 atoms): 83 s on one H100.", "dielectric-dependent r²SCAN hybrid single point of the host alone in the dipole's cell, with a search for lower electronic states, in our DFT code (576 atoms): 61 s on one H200.", "r²SCAN relaxation of the host alone in the perfect supercell, with a search for lower electronic states, in our DFT code (576 atoms): 359 s on 32 vCPUs (AMD EPYC).", "r²SCAN relaxation of the defect in the perfect supercell, with a search for lower electronic states, in our DFT code, 8 runs (576 atoms): 48 to 122 s each on one H100.", "HSE06 single point of the defect in the perfect supercell, with a search for lower electronic states, in our DFT code, 3 runs (576 atoms): 69 to 145 s each on one H100.", "HSE06 single point of the host alone in the perfect supercell, with a search for lower electronic states, in our DFT code (576 atoms): 46 s on one H200.", "dielectric-dependent r²SCAN hybrid single point of the defect in the perfect supercell, with a search for lower electronic states, in our DFT code (576 atoms): 78 s on one H100.", "dielectric-dependent r²SCAN hybrid single point of the host alone in the perfect supercell, with a search for lower electronic states, in our DFT code (576 atoms): 62 s on one H200."]}